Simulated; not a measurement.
{"formula": "BaMgAsF", "space_group": "P4/nmm", "property": "point defect", "of": {"defect": "Mg on Ba's site"}, "method": {"name": "HSE06 supercell at one k-point, with the atoms held where r²SCAN left them after a search in PBEsol, and corrected for its size", "program": "VASP 6.6.1, with our DFT code for the band gap and the permittivities, and pydefect 0.10.1 for the correction"}, "notes": ["Charges from +2 to −2 were calculated, in a supercell of 48 atoms whose images lie 9.8 Å apart. There, at one mean-value k-point, away from Γ, VASP relaxed 15 defect structures with PBEsol, and then, with r²SCAN, the best at each charge that the defect held. A relaxation stops, often at its first step in the second functional, once it is predicted to gain under 4 meV more in the first or 8 meV in the second, and that gain is counted. One that runs out of steps may have up to 50 meV left. The size correction (after Kumagai and Oba) uses a static permittivity of 13.1 to 13.7 by axis.", "VASP then ran HSE06 on one of the defect's structures and on the perfect cell, with the atoms held. Those are the states that were stable in r²SCAN or might become so, and the hybrid hasn't tested any other charge. The valence-band top is the perfect cell's highest level, moved by r²SCAN's step from its k-point to the true top, and the gap of 2.2 eV is HSE06's by our DFT code.", "An electron that might trap itself beside it wasn't sought. Only the nearest neighbours are listed, so longer bonds may be left out.", "The remaining notes are on the crystal's structure and ground state.", "The gap in r²SCAN is typically 20 to 30% too narrow, by our tests."], "values": {"host_band_gap_eV": 2.2, "stable_charges": [0], "transition_levels": []}, "structure": {"origin_choice": 2, "cell": {"a": 4.397, "c": 9.608}, "sites": [["Ba", "2c", 0.25, 0.25, 0.346], ["Mg", "2a", 0.75, 0.25, 0], ["As", "2c", 0.25, 0.25, 0.8401], ["F", "2b", 0.75, 0.25, 0.5]], "relaxed_in": "r²SCAN", "starting_structure": "a calculated one, made by putting other elements into a structure from the Materials Project or the Crystallography Open Database and relaxing it with the learned potential PET-OMat"}, "ground_state": {"method": "r²SCAN", "program": "our DFT code", "energy_above_hull_meV_per_atom": 0, "magnetic_order": "none"}, "notes_on_the_results": {"notes": ["The defect is neutral at every Fermi level, with no level found in the gap. No positive state was found to be stable in the gap. No negative state was found to be stable in the gap.", "Counting from the valence-band top, the study from r²SCAN's energies, in the same gap, has no level in the gap.", "At a charge of 0, it has 4 F at 1.96 Å, where Ba had 4 F at 2.65 Å and 4 As at 3.59 Å (of which 4 As are now 4.59 to 4.64 Å away), and lies 1.6 Å off the site."], "on_the_method": {"known_error": "This sort of defect wasn't checked systematically, but donors' levels deeper than 0.1 eV were 0.3 eV from measured ones on average, and anion vacancies' 0.5 eV."}}, "run_times": {"this_property": ["Our DFT code, r²SCAN single point (8 atoms, 64 k-points): 8 s on 4 vCPUs (AMD EPYC).", "Our DFT code, HSE06 single point (8 atoms, 64 k-points): 23 s on 16 vCPUs (AMD EPYC).", "Our DFT code, r²SCAN single point with band energies (8 atoms, 147 k-points, bands at 4 k-points): 8 s on 4 vCPUs (AMD EPYC).", "Our DFT code, r²SCAN DFPT Γ-point phonons, permittivity and Born charges with their ground state (8 atoms, 72 k-points, further k-points of its own for the field's response): 32 s on 16 vCPUs (AMD EPYC).", "pydefect, finite-size charge corrections, 15 runs: 2 to 3 s each on 4 vCPUs, summing to 43 s.", "Its runs, timed or not, include those on the perfect crystal, and the semilocal search for the defect's structures."]}}